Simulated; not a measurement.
{"formula": "Cs4Na3CeF12", "space_group": "Im-3m", "property": "Bader charges", "method": {"name": "r²SCAN, with Bader's analysis of the density", "program": "our DFT code", "known_error": "In our tests on over 100 crystals, our DFT code's and VASP's mean charges of an element differed by 0.01 e in the median, and by about 0.3 e at most, in perchlorates, where our DFT code's match a calculation with all the electrons."}, "notes": ["A Bader charge is not an oxidation state: in a salt it's usually smaller, and in an alloy it also counts how the atoms share the space.", "Our own script averages the atoms' charges, and gives any maximum of the density on a bond between two like atoms of a non-metal or metalloid to those atoms.", "Electrons between the atoms, as in an electride, count as an atom's unless the density has a maximum there.", "The remaining notes are on the crystal's structure and ground state.", "r²SCAN leaves the 4f electron of trivalent Ce at the Fermi level, which can make an insulator a metal. A partly filled 4f shell has several states in r²SCAN, and a calculation can end in one that is up to 0.1 eV per atom above the lowest.", "Without a U, r²SCAN can turn an insulating oxide or halide with moments into a metal.", "r²SCAN can give a metal moments that are too large, or that the real one lacks, and can choose the wrong order."], "caution": "The crystal's structure or ground state is in some doubt; see the notes after the results.", "structure": {"cell": {"a": 9.071}, "sites": [["Cs", "8c", 0.25, 0.25, 0.25], ["Na", "6b", 0, 0.5, 0.5], ["Ce", "2a", 0, 0, 0], ["F", "12d", 0.25, 0, 0.5], ["F", "12e", 0.2373, 0, 0]], "relaxed_in": "r²SCAN", "starting_structure": "a calculated one from the Alexandria database"}, "values": {"mean_charges_e": {"Cs": 0.92, "Na": 0.9, "Ce": 2.58, "F": -0.75}, "mean_basin_volumes_Å3": {"Cs": 33.4, "Na": 8.1, "Ce": 14.9, "F": 16.7}}, "ground_state": {"method": "r²SCAN", "program": "our DFT code", "energy_above_hull_meV_per_atom": 61, "magnetic_order": "ferromagnetic", "kind_of_order_is_decided_in_this_method": false}, "notes_on_the_results": {"notes": ["The remaining notes are on the crystal's structure and ground state.", "The magnetic order is undecided, since the lowest states are too close to rank with confidence.", "A distortion to a lower symmetry strains the crystal by up to 0.6% and shifts atoms by up to 0.06 Å, which is averaged out in the structure that is given.", "The ground state's Fermi level lies less than 0.1 eV below a gap of about 1.4 eV, with 1 hole between them for every 20 atoms."]}, "run_times": {"this_property": ["Our DFT code, r²SCAN single point with Bader charges (20 atoms, 256 k-points, spin-polarised): 66 s on 16 vCPUs (Intel Xeon)."]}}